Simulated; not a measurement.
{"formula": "C8H9CuN5O3S", "space_group": "P-1", "property": "relaxed structure and formation energy", "method": {"name": "r²SCAN+rVV10", "program": "dft", "known_error": "On molecular and organic crystals with hydrogen in our tests, none with a Hubbard U, it put 14 formation energies 0.1 eV per atom below their measured enthalpies, and made volumes 5% too small, on average. Its competing phases and elements may have used any of our builds. Put on one zero, their energies agreed within 0.13 meV per atom in nine of ten, but about one magnetic run in fifty ended in another state."}, "notes": ["The hull is built from a list of measured and predicted phases of these elements, in the same method. Most of those were relaxed by a learned potential and then loosely by DFT, which in a few left the potential's cell as it was.", "In our tests the cohesive energies of 22 transition metals missed by 0.4 eV per atom on average, and a compound carries its elements' errors in proportion.", "The formation energy leaves out zero-point energy, which matters with so much hydrogen, and in our tests those of compounds rich in N–H bonds lay 0.06 to 0.19 eV per atom below their measured enthalpies.", "The cohesive energy is relative to free atoms, and not to free molecules.", "An organic compound can lie far above the hull and still keep, since its bonds change only over high barriers.", "The groups are judged by their atoms' distances, and leave out bonds to metals.", "A label such as C1 counts that element's sites, in the structure's order.", "The formation energy is relative to fcc Cu, graphite, O₂ molecules, N₂ molecules, H₂ molecules and orthorhombic S₈.", "Our list of phases has no other structure of this formula, so none was compared.", "r²SCAN binds monovalent Cu in oxides too weakly against divalent Cu and the metal, by about 0.1 eV for each Cu atom in our test against measurement. So it makes Cu₂O unstable against CuO and Cu, though the real one is stable.", "Without a U, the gap in r²SCAN+rVV10 of a compound with moments on an open d shell can be several times too narrow.", "r²SCAN+rVV10 can choose the wrong magnetic order, or give one to a crystal that really has none."], "caution": "Some of these results are doubtful; see the notes after them.", "values": {"formation_energy_eV_per_atom": -0.089, "energy_above_hull_meV_per_atom": 383, "cohesive_energy_eV_per_atom": 4.62, "band_gap_eV": 1.18, "gap_is_direct": false, "least_direct_gap_eV": 1.23, "density_g_per_cm3": 1.96, "volume_Å3_per_atom": 10.02, "magnetic_order": "ferromagnetic", "kind_of_order_is_decided_in_this_method": false, "net_moment_μB_per_formula_unit": 1.0, "covalent_groups_of_non_metals_per_formula_unit": {"C8H9N4S": 1, "NO3": 1}, "dimensions_of_bonding": 0, "is_polar": false, "nearest_neighbours_Å": {"N–H": 1.01, "C–H": 1.08, "O–N": 1.23, "C–N": 1.3, "C–S": 1.76, "Cu–N": 1.96}, "neighbours": {"Cu": "2 N at 1.96 and 1.99 Å, 1 O at 1.99 Å and 2 S at 2.26 and 2.64 Å [CuN₂OS₂ square pyramid]", "C1": "2 N at 1.33 Å (118° apart) and 1 S at 1.76 Å", "C2 and C4": "1 H at 1.08 Å, 1 N at 1.30 to 1.33 Å and 1 C at 1.39 to 1.44 Å (N–C–C 116 to 122°)", "C3": "3 H at 1.09 Å and 1 N at 1.45 Å", "C5": "1 N at 1.36 Å and 2 C at 1.39 and 1.44 Å", "C6, C7 and C8": "1 H at 1.08 Å and 2 C at 1.39 Å (C–C–C 119°)", "O1": "1 N at 1.29 Å and 1 Cu at 1.99 Å (N–O–Cu 118°)", "O2 and O3": "1 N at 1.23 to 1.24 Å", "N1": "1 C at 1.33 Å and 1 N at 1.33 Å (C–N–N 112°)", "N2": "1 C at 1.30 Å, 1 N at 1.33 Å (C–N–N 121°) and 1 Cu at 1.96 Å", "N3": "2 C at 1.33 and 1.36 Å (120° apart) and 1 Cu at 1.99 Å", "N4": "1 H at 1.01 Å and 2 C at 1.33 and 1.45 Å (C–N–C 123°)", "N5": "3 O (1 at 1.23, 1 at 1.24 and 1 at 1.29 Å)", "H1, H2, H3, H4, H5, H7, H8 and H9": "1 C at 1.08 to 1.09 Å", "H6": "1 N at 1.01 Å, facing 1 O at 2.14 Å (N–H···O 152°)", "S": "1 C at 1.76 Å and 2 Cu at 2.26 and 2.64 Å"}, "shortest_distances_of_other_pairs_Å": {"Cu–C": 2.77, "Cu–Cu": 3.33}, "lowest_mixture_of_other_formulas": [{"formula": "NH4CH2O2N", "space_group": "Ibam", "share_of_atoms": 0.611, "formation_energy_eV_per_atom": -0.731, "structure_is_from": "the Materials Project"}, {"formula": "C", "share_of_atoms": 0.241}, {"formula": "N2", "space_group": "P4_2/mnm", "share_of_atoms": 0.074, "formation_energy_eV_per_atom": -0.047, "structure_is_from": "the Materials Project"}, {"formula": "CuS", "space_group": "R-3m", "share_of_atoms": 0.074, "formation_energy_eV_per_atom": -0.291, "structure_is_from": "our own calculations"}], "energy_above_that_mixture_meV_per_atom": 383}, "structure": {"cell": {"a": 7.417, "b": 8.26, "c": 9.583, "alpha": 74.9, "beta": 88.97, "gamma": 73.07}, "sites": [["Cu", "2i", 0.0151, 0.1577, 0.0734], ["C", "2i", 0.1549, 0.1851, 0.7779], ["C", "2i", 0.1834, 0.513, 0.0966], ["C", "2i", 0.1962, 0.2845, 0.5189], ["C", "2i", 0.2384, 0.6844, 0.7179], ["C", "2i", 0.2542, 0.5159, 0.9554], ["C", "2i", 0.3857, 0.5553, 0.6835], ["C", "2i", 0.3991, 0.3793, 0.9275], ["C", "2i", 0.466, 0.4001, 0.7898], ["O", "2i", 0.1174, 1.0011, 0.2685], ["O", "2i", 0.3611, 0.1028, 0.2452], ["O", "2i", 0.3457, 0.8967, 0.4348], ["N", "2i", 0.0181, 0.3347, 0.7663], ["N", "2i", 0.0566, 0.6548, 0.1076], ["N", "2i", 0.1739, 0.6649, 0.8498], ["N", "2i", 0.2458, 0.1607, 0.6606], ["N", "2i", 0.2788, 0.0006, 0.3173], ["H", "2i", 0.0615, 0.2845, 0.4743], ["H", "2i", 0.1717, 0.8072, 0.6383], ["H", "2i", 0.1819, 0.4176, 0.525], ["H", "2i", 0.2336, 0.399, 0.1884], ["H", "2i", 0.3081, 0.2452, 0.4488], ["H", "2i", 0.3582, 0.052, 0.6724], ["H", "2i", 0.4343, 0.5799, 0.5751], ["H", "2i", 0.4582, 0.2609, 1.0136], ["H", "2i", 0.4184, 0.7027, 0.2339], ["S", "2i", 0.2281, 0.0177, 0.9394]], "relaxed_in": "r²SCAN+rVV10", "before_relaxation": {"source": "a measured one from the Crystallography Open Database", "space_group": "P-1", "cell": {"a": 7.526, "b": 8.71, "c": 9.921, "alpha": 72.73, "beta": 86.65, "gamma": 70.36}, "sites": [["Cu", "2i", 0.0208, 0.1491, 0.0744], ["C", "2i", 0.1561, 0.1826, 0.7814], ["C", "2i", 0.1794, 0.5236, 0.0905], ["C", "2i", 0.1936, 0.2832, 0.5267], ["C", "2i", 0.2348, 0.6924, 0.7186], ["C", "2i", 0.251, 0.5269, 0.9509], ["C", "2i", 0.3764, 0.5621, 0.684], ["C", "2i", 0.3905, 0.3903, 0.9228], ["C", "2i", 0.4549, 0.4099, 0.7868], ["O", "2i", 0.1205, 0.9829, 0.2621], ["O", "2i", 0.3222, 0.1167, 0.243], ["O", "2i", 0.3394, 0.9008, 0.4238], ["N", "2i", 0.0203, 0.3313, 0.771], ["N", "2i", 0.0543, 0.6625, 0.1019], ["N", "2i", 0.1728, 0.6755, 0.8484], ["N", "2i", 0.2439, 0.1592, 0.6657], ["N", "2i", 0.264, 0.0005, 0.3108], ["H", "2i", 0.08, 0.298, 0.506], ["H", "2i", 0.179, 0.788, 0.653], ["H", "2i", 0.207, 0.408, 0.515], ["H", "2i", 0.218, 0.426, 0.169], ["H", "2i", 0.285, 0.237, 0.462], ["H", "2i", 0.335, 0.071, 0.677], ["H", "2i", 0.407, 0.579, 0.588], ["H", "2i", 0.435, 0.286, 0.99], ["H", "2i", 0.453, 0.689, 0.23], ["S", "2i", 0.2326, 0.0146, 0.9388]]}}, "measured": ["The calculation began from the structure of COD 4317753 (Inorganic Chemistry, 2002, doi:10.1021/ic015625s)."], "notes_on_the_results": {"notes": ["DFT reaches this structure both by itself and after a learned potential has taken the relaxation's first steps. No distortion of lower symmetry was looked for, except any that an order of spins or orbitals brings, so the crystal may be unstable against one.", "Another state ties with parallel spins, which are shown by convention.", "Its volume ends 7% smaller than in the measured structure from which it began. The calculation leaves out thermal and zero-point expansion.", "Through its 1 O and 2 S, Cu shares an edge with 1 Cu, and a corner with 1 N. Through its 3 O, N5 shares a corner with 1 Cu. That count leaves out C.", "The strongest bonds, judged by their lengths, form separate Cu₂C₁₆O₆N₁₀H₁₈S₂ groups, and the shortest contact between those is O–H at 2.14 Å. Between atoms other than H it is C–O at 3.05 Å.", "The CuS in the mixture lies 8 meV per atom below a measured form, which is in space group P6_3/mmc (COD 9009723).", "The magnetic order is undecided, since the lowest states are too close to rank with confidence.", "The gap depends on the order: in r²SCAN+rVV10 and on the same k-points, another state, with opposed spins and no net moment, has a gap that is 0.08 eV wider.", "The band gap is indirect, from the zone-boundary point k = (0, 0.5, 0) to Γ. Both edges of the gap belong to the minority spin. The least direct gap within one spin lies at the zone-boundary point k = (0, 0.5, 0.5). Here k is in the reciprocal axes of the conventional cell."]}, "run_times": {"relaxation_and_ground_state": ["The learned potential PET-MAD, first guess at the structure, which DFT may not use (54 atoms): 36 s on 4 vCPUs (AMD EPYC).", "r²SCAN+rVV10 single point, 26 runs: from 6 s (54 atoms, 12 k-points, light settings) to 44 s (108 atoms, 9 k-points, spin-polarised, light settings) on 16 vCPUs, summing to 6.8 min.", "r²SCAN+rVV10 relaxation, 6 runs (spin-polarised): from 18 s (54 atoms, 12 k-points, 2 steps) to 2.9 min (54 atoms, 72 k-points, 2 steps) on 16 vCPUs, summing to 6.4 min.", "r²SCAN+rVV10 single point with band energies, 2 runs (54 atoms, 72 k-points, spin-polarised): 54 s (bands at 45 k-points) and 60 s (bands at 85 k-points) on 16 vCPUs (AMD EPYC).", "Together these used 4.1 vCPU-hours."]}}